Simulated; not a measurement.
{"formula": "La3PdSn3", "space_group": "C2/m", "property": "relaxed structure and formation energy", "method": {"name": "r²SCAN", "program": "dft", "known_error": "On alloys and other crystals with few anions or none in our tests, it missed measured formation enthalpies by 0.05 eV per atom and volumes by 1.5% on average. Its competing phases and elements may have used any of our builds. Put on one zero, their energies agreed within 0.13 meV per atom in nine of ten, but about one magnetic run in fifty ended in another state."}, "notes": ["The values with spin–orbit coupling rest on a further run, with no atom moved and the spins started along c. All the others leave it out.", "The hull is built from a list of measured and predicted phases of these elements, in the same method. Most of those were relaxed by a learned potential and then loosely by DFT, which in a few left the potential's cell as it was.", "In our tests the cohesive energies of 22 transition metals missed by 0.4 eV per atom on average, and a compound carries its elements' errors in proportion.", "The states at the Fermi level are averaged over about 0.1 eV.", "A label such as La1 counts that element's sites, in the structure's order.", "The formation energy is relative to double hcp La, fcc Pd (ferromagnetic in r²SCAN, unlike the real metal; the moments lower that metal by about 10 meV per Pd atom) and grey Sn.", "Our list of phases has no other structure of this formula, so none was compared.", "r²SCAN puts grey tin, the reference for Sn, about 0.1 eV per atom too far below white tin, the metal (against the real difference in Mehl et al., arXiv:2010.07168). So a metal's formation energy can be about 0.1 eV too high for each Sn atom, as our fit to measured intermetallics also finds, with a wide scatter. That changes its energy above the hull only where elemental Sn is a competing phase.", "r²SCAN can give a metal moments that are too large, or that the real one lacks, and can choose the wrong order."], "caution": "Some of these results are doubtful; see the notes after them.", "values": {"formation_energy_eV_per_atom": -0.934, "energy_above_hull_meV_per_atom": 14, "cohesive_energy_eV_per_atom": 4.6, "band_gap_eV": 0.0, "states_at_fermi_level_per_eV_per_atom": 0.61, "unenhanced_sommerfeld_coefficient_mJ_per_K2_per_mol_of_atoms": 1.43, "density_g_per_cm3": 7.18, "volume_Å3_per_atom": 29.06, "magnetic_order": "ferromagnetic", "kind_of_order_is_decided_in_this_method": false, "net_moment_μB_per_formula_unit": 0.71, "formation_energy_with_spin_orbit_eV_per_atom": -0.936, "band_gap_with_spin_orbit_eV": 0.0, "states_at_fermi_level_with_spin_orbit_per_eV_per_atom": 0.61, "dimensions_of_bonding": 3, "is_polar": false, "nearest_neighbours_Å": {"Pd–Sn": 2.73, "Sn–Sn": 2.98, "La–Sn": 3.26}, "neighbours": {"La1": "7 Sn at 3.30 to 3.61 Å, 4 Pd (1 at 3.39, 2 at 3.40 and 1 at 3.51 Å) and 4 La (1 at 3.92, 1 at 3.98 and 2 at 4.16 Å)", "La2": "7 Sn at 3.26 to 3.50 Å and 2 La at 3.87 and 3.92 Å", "La3": "6 Sn at 3.31 to 3.40 Å, 2 Pd at 3.40 Å and 6 La (2 at 3.92, 2 at 4.16 and 2 at 4.26 Å)", "Pd": "4 Sn (2 at 2.73, 1 at 2.79 and 1 at 3.03 Å) and 6 La (1 at 3.39, 4 at 3.40 and 1 at 3.51 Å)", "Sn1": "3 Pd (2 at 2.73 and 1 at 3.03 Å), 1 Sn at 3.07 Å and 6 La at 3.30 to 3.61 Å", "Sn2": "2 Sn at 2.98 and 3.03 Å and 7 La at 3.26 to 3.50 Å", "Sn3": "1 Pd at 2.79 Å, 1 Sn at 2.98 Å and 7 La at 3.33 to 3.42 Å"}, "lowest_mixture_of_other_formulas": [{"formula": "LaSn", "space_group": "Cmcm", "share_of_atoms": 0.571, "formation_energy_eV_per_atom": -0.919, "structure_is_from": "the Materials Project"}, {"formula": "LaPdSn", "space_group": "P-62m", "share_of_atoms": 0.429, "formation_energy_eV_per_atom": -0.985, "structure_is_from": "the Materials Project"}], "energy_above_that_mixture_meV_per_atom": 14}, "structure": {"cell": {"a": 11.656, "b": 4.752, "c": 15.664, "beta": 110.34}, "sites": [["La", "4i", 0.0389, 0, 0.3858], ["La", "4i", 0.0991, 0, 0.9231], ["La", "4i", 0.2458, 0, 0.2345], ["Pd", "4i", 0.2496, 0, 0.609], ["Sn", "4i", 0.3598, 0, 0.4598], ["Sn", "4i", 0.3782, 0, 0.922], ["Sn", "4i", 0.4621, 0, 0.763]], "relaxed_in": "r²SCAN", "before_relaxation": {"source": "a guess, made by putting other elements into a known structure and scaling its cell", "space_group": "C2/m", "cell": {"a": 11.715, "b": 4.744, "c": 15.747, "beta": 110.32}, "sites": [["La", "4i", 0.0281, 0, 0.3825], ["La", "4i", 0.0982, 0, 0.9224], ["La", "4i", 0.2454, 0, 0.2391], ["Pd", "4i", 0.2476, 0, 0.6157], ["Sn", "4i", 0.3518, 0, 0.4669], ["Sn", "4i", 0.3765, 0, 0.9233], ["Sn", "4i", 0.4658, 0, 0.7647]]}}, "notes_on_the_results": {"notes": ["DFT reaches this structure both by itself and after a learned potential has taken the relaxation's first steps. No distortion of lower symmetry was looked for, except any that an order of spins or orbitals brings, so the crystal may be unstable against one.", "The magnetic order is undecided, since the lowest states are too close to rank with confidence."]}, "run_times": {"relaxation_and_ground_state": ["The learned potential PET-MAD, first guess at the structure, which DFT may not use (14 atoms): 13 s on 4 vCPUs (Intel Xeon).", "r²SCAN single point, 2 runs (14 atoms, 25 k-points, spin-polarised): 22 s each on 4 vCPUs (AMD EPYC).", "r²SCAN single point, 19 runs: from 7 s (14 atoms, 108 k-points, light settings) to 87 s (28 atoms, 60 k-points, spin-polarised, light settings) on 16 vCPUs, summing to 16 min.", "r²SCAN relaxation, 2 runs (14 atoms, spin-polarised, 6 steps): 24 s (36 k-points) and 60 s (120 k-points) on 16 vCPUs (AMD EPYC).", "r²SCAN single point with band energies (14 atoms, 300 k-points, bands at 168 k-points, spin-polarised): 66 s on 16 vCPUs (AMD EPYC).", "r²SCAN single point with density of states (14 atoms, 54 k-points, 432-point k-mesh for the density of states, spin-polarised): 38 s on 16 vCPUs (AMD EPYC).", "r²SCAN+SOC single point with density of states (14 atoms, 54 k-points, 432-point k-mesh for the density of states): 2.4 min on 16 vCPUs (AMD EPYC).", "Together these used 5.7 vCPU-hours."]}}